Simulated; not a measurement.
{"formula": "ZrPtGa", "space_group": "P-62m", "property": "vacancy", "of": {"defect": "Ga vacancy", "charge": 0}, "method": {"name": "r²SCAN supercell, relaxed in a fixed cell", "program": "dft", "known_error": "In 25 pure metals the vacancy's energy was 0.3 eV from the measured one on average and up to 1.1 eV off; no alloy or metallic compound was checked, and of magnetic compounds only two oxides, whose O vacancies were 0.3 and 0.9 eV too high."}, "notes": ["It is in a supercell of 54 atoms that repeats every 10.1 Å.", "In the compound the chemical potential of Ga is at most its element's, and wherever it is lower, the vacancy costs less by as much.", "The values leave out spin–orbit coupling.", "The remaining notes are on the crystal's structure and ground state.", "A real form can lie above another if it is made at high pressure or temperature. DFT can also misrank two forms, as r²SCAN puts rutile above anatase, and hcp Co above bcc."], "caution": "Some of these results are doubtful; see the notes after them.", "structure": {"cell": {"a": 7.128, "c": 3.599}, "sites": [["Zr", "3f", 0.3964, 0, 0], ["Pt", "1a", 0, 0, 0], ["Pt", "2d", "1/3", "2/3", 0.5], ["Ga", "3g", 0.7358, 0, 0.5]], "relaxed_in": "r²SCAN", "starting_structure": "a calculated one from the Materials Project"}, "values": {"formation_energy_with_its_atom_put_in_its_element_eV": 2.53, "the_same_with_no_atom_moved_eV": 2.71, "element_as": "α-Ga (space group Cmce)", "change_of_net_moment_muB": 0.0}, "ground_state": {"method": "r²SCAN", "program": "dft", "energy_above_hull_meV_per_atom": 9, "magnetic_order": "none"}, "notes_on_the_results": {"notes": ["Another defect let the crystal relax to a form that is 8 meV per atom lower, so the crystal may be unstable, though in a metal so small a gain may come from the sampling of k-points.", "Relaxing moves the nearest atoms: 4 Pt by 0.03 Å outwards on average; 6 Zr by 0.07 Å inwards on average.", "A learned potential (PET-OMat) finds the crystal itself ready to distort, which may be its own error, so DFT started from the undistorted crystal. Other minima weren't looked for, and one may be lower.", "The remaining notes are on the crystal's structure and ground state.", "The crystal lies 9 meV per atom above another structure of this formula, one from the Materials Project in space group P-62c."]}, "run_times": {"this_property": ["The learned potential PET-OMat, relaxations of a supercell with a vacancy (53 atoms, 1 defect position): 23 s on 16 vCPUs (AMD EPYC).", "r²SCAN relaxation in a fixed cell, 2 runs (3×3×3 k-mesh): 63 s (54 atoms, 4 steps) and 2.7 min (53 atoms, 6 steps) on 16 vCPUs (Intel Xeon).", "r²SCAN single point, 6 runs: from 42 s (53 atoms, 3×3×3 k-mesh) to 7.2 min (54 atoms, 175 k-points) on 16 vCPUs (Intel Xeon), summing to 16 min.", "r²SCAN single point (9 atoms, 162 k-points): 15 s on 4 vCPUs (Intel Xeon).", "Together these used 5.4 vCPU-hours.", "Its runs, timed or not, include those on the perfect crystal, but not any shared ones behind its element's energy."]}}